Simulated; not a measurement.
{"formula": "MgZn2O3", "space_group": "Imm2", "property": "surface energy and band edges", "of": {"face": "(1 3 2)", "terminations": ["MgZn2O3, with MgZn2O3 at 1.61 Å beneath it as cut", "MgZn2O3, with MgZn2O3 at 1.61 Å beneath it as cut"]}, "method": {"name": "r²SCAN on a slab, with HSE06 for the band edges that are marked so", "program": "dft", "known_error": "In our tests on ten faces, ionisation energies were on average 0.4 eV off in HSE06 and 0.8 in r²SCAN, and up to 1.1 and 1.7 too low (MgO), and seven faces' affinities 0.3 and 0.4 eV off on average, and up to 0.9 and 1.2; the surface energy is untested."}, "notes": ["The cut breaks 9.1 Zn–O (1.97 to 1.98 Å) and 4.5 Mg–O (1.96 to 1.97 Å) bonds per nm², for the two new faces together.", "The slab's two sides end in the same planes, but their atoms may lie differently, so its energy and stress are their means, and any pair of numbers has one for each.", "The slab is bare and stoichiometric. A learned potential (PET-OMat) chose its cut and starting positions, from which r²SCAN relaxed it, with its middle held. A reconstruction may have been missed.", "The remaining notes are on the crystal's structure and ground state.", "The gap of an oxide of Zn, Cd, In or tetravalent Sn in r²SCAN is often half the real one."], "values": {"mean_surface_energy_J_per_m2": 1.28, "ionisation_energy_eV": [5.97, 5.93], "electron_affinity_eV": [3.98, 3.95], "ionisation_energy_hse06_eV": [6.79, 6.75], "electron_affinity_hse06_eV": [3.59, 3.54], "mean_tensile_surface_stress_averaged_over_directions_N_per_m": -0.8, "outer_atoms_move_out_from_slab_middle_A": [{"O": -0.02, "Zn": -0.24, "Mg": -0.11}, {"O": -0.02, "Zn": -0.24, "Mg": -0.11}]}, "structure": {"cell": {"a": 3.231, "b": 9.662, "c": 4.536}, "sites": [["Mg", "2a", 0, 0, 0], ["Zn", "4d", 0, 0.3333, 0.9961], ["O", "2b", 0, 0.5, 0.7443], ["O", "4d", 0, 0.1656, 0.7481]], "relaxed_in": "r²SCAN", "starting_structure": "a calculated one from the Alexandria database", "slab": {"atoms": 66, "thickness_A": 17.7, "surface_cell": {"a": 5.58, "b": 7.89, "gamma": 90.2}}}, "ground_state": {"method": "r²SCAN", "program": "dft", "energy_above_hull_meV_per_atom": 47, "magnetic_order": "none"}, "run_times": {"this_property": ["The learned potential PET-OMat, first guess at the structure, which DFT may not use (6 atoms): 10 s on 4 vCPUs (AMD EPYC).", "The learned potential PET-OMat, screening and relaxations of candidate slabs, 3 runs (at most 128 atoms): from 32 s (1 face) to 6.1 min (14 faces) on 16 vCPUs, summing to 7.4 min.", "r²SCAN relaxation in a fixed cell (18 atoms, 20 k-points, cell with vacuum, 3 steps): 38 s on 4 vCPUs (AMD EPYC).", "r²SCAN relaxation in a fixed cell, 5 runs (cell with vacuum): from 14 s (30 atoms, 20 k-points, 3 steps) to 45 s (66 atoms, 9 k-points, 5 steps) on 16 vCPUs (AMD EPYC), summing to 2.5 min.", "r²SCAN single point, 8 runs: from 9 s (6 atoms, 175 k-points) to 98 s (30 atoms, 35 k-points, cell with vacuum) on 4 vCPUs (AMD EPYC), summing to 4.7 min.", "r²SCAN single point, 5 runs (cell with vacuum): from 14 s (42 atoms, 6 k-points) to 37 s (66 atoms, 12 k-points) on 16 vCPUs (AMD EPYC), summing to 2.3 min.", "r²SCAN single point with band energies, 3 runs (cell with vacuum): from 34 s (30 atoms, 35 k-points, bands at 37 k-points) to 96 s (66 atoms, 12 k-points, bands at 29 k-points) on 16 vCPUs (AMD EPYC), summing to 3.2 min.", "r²SCAN single point with band energies (6 atoms, 135 k-points, bands at 1 k-point): 10 s on 4 vCPUs (AMD EPYC).", "HSE06 single point with band energies (6 atoms, 135 k-points, bands at 1 k-point): 15 s on 16 vCPUs (AMD EPYC).", "HSE06 single point, 3 runs (cell with vacuum): from 54 s (18 atoms, 12 k-points) to 6.2 min (42 atoms, 6 k-points) on 16 vCPUs, summing to 11 min.", "Together these used 7.6 vCPU-hours.", "These runs were for 3 cuts of its faces together."]}}